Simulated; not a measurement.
{"formula": "LiInRh4O8", "space_group": "F-43m", "property": "lattice thermal conductivity", "of": {"temperature_K": 600}, "method": {"name": "the phonons' Boltzmann equation with three-phonon, four-phonon and isotope scattering, and wave-like tunnelling between branches, on forces from r²SCAN", "program": "The DFT code, phono3py 4.13 and FourPhonon 1.3, with our own scripts for the force constants", "known_error": "In our test of r²SCAN near 300 K on 44 crystals that are bonded in three dimensions, it lay typically 13% above single crystals' measured values and 50% above polycrystals', and one in ten was off by a factor of 2."}, "notes": ["The conductivity is a mean over directions, for the perfect lattice as it is at 0 K, whether or not that survives to this temperature.", "The force constants were fitted to the forces in 56 randomly displaced supercells, with Born charges found by perturbation theory with r²SCAN.", "The strongest bonds set the cubic forces' share, which says little of a loosely held atom.", "The carriers' medians are weighted by the heat that each mode carries, and that of the free path needn't be the product of the other two. These medians follow whichever modes still carry the heat, so more scattering can raise them.", "Branches are counted from the lowest at each wavevector.", "The phonons' mesh has 729 wavevectors, and a listed mode's share of the heat is that of all its equivalent wavevectors together. The modes nearest Γ also stand for the longer waves that the mesh misses, so their shares, and those of the lowest frequencies, depend on the mesh.", "Tunnelling between branches is in the conductivity, and is left out of the shares of the heat and of the medians.", "The crystal is taken as perfectly ordered, and any mixing of its elements on one kind of site, as in a solid solution, would usually lower the conductivity, and greatly if their masses differ widely.", "An element's sites are numbered in the order in which the structure lists them.", "Wavevectors q are in the reciprocal axes of the conventional cell.", "The remaining notes are on the crystal's structure and ground state.", "The gap of an oxide of Zn, Cd, In or tetravalent Sn in r²SCAN is often half the real one."], "values": {"conductivity_W_per_m_K": 13, "isotopically_pure_conductivity_W_per_m_K": 13, "conductivity_in_100_nm_grains_W_per_m_K": 7.7, "frequency_below_which_heat_is_carried_in_100_nm_grains_cm-1": {"50%": 89, "90%": 239}, "percent_of_heat_by_the_lowest_three_branches_in_100_nm_grains": 69, "lattice_thermal_diffusivity_mm2_per_s": 3.8, "isochoric_heat_capacity_MJ_per_m3_K": 3.31, "heat_carriers": {"median_free_path_nm": 49, "median_speed_km_per_s": 3.0, "median_lifetime_ps": 15, "percent_of_heat_capacity_that_carries_half_the_heat": 1.1}, "frequency_below_which_heat_is_carried_cm-1": {"50%": 71, "90%": 207}, "percent_of_heat_by_frequency_cm-1": {"0 to 25": 6, "25 to 50": 28, "50 to 75": 19, "75 to 100": 17, "100 to 125": 8, "125 to 150": 4, "150 to 175": 2, "175 to 200": 3, "200 to 225": 3, "225 to 250": 3, "over 250": 4}, "percent_of_heat_by_branch": {"1": 26, "2": 30, "3": 24, "4": 2, "5": 2, "6": 2, "7 to 42": 15}, "modes_that_carry_the_most_heat": [{"branch": 3, "at": "q = (1/9, 1/9, 1/9)", "equivalent_wavevectors": 8, "frequency_cm-1": 44, "speed_km_per_s": 5.9, "lifetime_ps": 45, "percent_of_heat": 6.5}, {"branch": 1, "at": "q = (1/3, 1/9, 1/9)", "equivalent_wavevectors": 24, "frequency_cm-1": 40, "speed_km_per_s": 3.1, "lifetime_ps": 43, "percent_of_heat": 3.6}, {"branch": 3, "at": "q = (1/3, 1/9, 1/9)", "equivalent_wavevectors": 24, "frequency_cm-1": 81, "speed_km_per_s": 5.4, "lifetime_ps": 12, "percent_of_heat": 3.2}, {"branch": 2, "at": "q = (1/9, 1/9, 1/9)", "equivalent_wavevectors": 8, "frequency_cm-1": 19, "speed_km_per_s": 2.6, "lifetime_ps": 110, "percent_of_heat": 3.2}, {"branch": 1, "at": "q = (1/9, 1/9, 1/9)", "equivalent_wavevectors": 8, "frequency_cm-1": 19, "speed_km_per_s": 2.6, "lifetime_ps": 110, "percent_of_heat": 3.2}, {"branch": 2, "at": "q = (1/3, 1/9, 1/9)", "equivalent_wavevectors": 24, "frequency_cm-1": 41, "speed_km_per_s": 2.9, "lifetime_ps": 42, "percent_of_heat": 3.2}, {"branch": 2, "at": "q = (2/9, 2/9, 0)", "equivalent_wavevectors": 12, "frequency_cm-1": 36, "speed_km_per_s": 3.0, "lifetime_ps": 69, "percent_of_heat": 3.0}, {"branch": 3, "at": "q = (2/9, 0, 0)", "equivalent_wavevectors": 6, "frequency_cm-1": 48, "speed_km_per_s": 5.5, "lifetime_ps": 32, "percent_of_heat": 2.9}], "heat_capacity_weighted_anharmonic_linewidth_percent_of_frequency": 2.5, "that_linewidth_without_four_phonon_scattering_percent": 0.8, "cubic_forces_at_classical_thermal_displacements_percent_of_harmonic": 21, "four_phonon_percent_of_heat_carrying_phonons_scattering": 9, "tunnelling_percent_of_conductivity": 3}, "structure": {"cell": {"a": 8.648}, "sites": [["Li", "4a", 0, 0, 0], ["In", "4c", 0.25, 0.25, 0.25], ["Rh", "16e", 0.6272, 0.6272, 0.6272], ["O", "16e", 0.3885, 0.3885, 0.3885], ["O", "16e", 0.8615, 0.8615, 0.8615]], "relaxed_in": "r²SCAN", "starting_structure": "a calculated one from the Materials Cloud three-dimensional crystals database, as copied in the data set Massive Atomic Diversity"}, "ground_state": {"method": "r²SCAN", "program": "dft", "energy_above_hull_meV_per_atom": 5, "magnetic_order": "none"}, "notes_on_the_results": {"notes": ["The conductivity would be 10% higher without four-phonon scattering, and unchanged in the relaxation-time approximation.", "Our own correction for the longest sound waves, which phono3py's mesh samples poorly, gives 11% of the conductivity.", "The grains' walls are taken to scatter every phonon. The conductivity in grains includes 0.34 W/(m K) of tunnelling, which was calculated again with the walls' scattering added to the modes' widths.", "By the fitted force constants, the lowest optical mode at Γ is 155 cm⁻¹, with 73% of its kinetic energy on In and 19% on Rh; and the lowest mode of the waves that double the cell, at L, is 80 cm⁻¹, moving the atoms mostly across the wavevector, with 56% of its kinetic energy on Rh, 26% on In and 19% on O (11% on O1). A mode can be low because its atoms are heavy, so these shares needn't show which atom is held most loosely.", "A separate calculation of its harmonic spectrum, by frozen waves, found no imaginary mode at its own wavevectors."]}, "run_times": {"this_property": ["Drawing of randomly displaced supercells: 2 s on 4 vCPUs (AMD EPYC).", "r²SCAN single point, 52 runs: from 7 s (56 atoms, 9 k-points) to 31 s (70 atoms, 3×3×3 k-mesh) on 16 vCPUs (AMD EPYC), summing to 11 min.", "r²SCAN single point, 8 runs (42 atoms, 12 k-points): 19 to 23 s each on 4 vCPUs (AMD EPYC), summing to 2.8 min.", "r²SCAN DFPT permittivity and Born charges with their ground state (14 atoms, 5×5×5 k-mesh, further k-points of its own for the field's response): 21 s on 16 vCPUs (AMD EPYC).", "phono3py and FourPhonon, phonon Boltzmann transport with three-phonon scattering and randomly sampled four-phonon processes, after a fit of force constants to given forces (14 atoms, 729 three-phonon q-points): 79 s on 16 vCPUs (AMD EPYC).", "Together these used 3.4 vCPU-hours."]}}